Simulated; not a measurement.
{"formula": "VI2", "space_group": "P-3m1", "property": "effective masses", "method": {"name": "r²SCAN+U+rVV10 without spin–orbit coupling or phonons, as the bare bands' conductivity masses, averaged over each edge's carriers at 300 K", "program": "The DFT code and BoltzTraP2 26.3.1"}, "notes": ["A carrier's mass is the harmonic mean over directions.", "The distance to the next band is the least at one k-point, among the states within 0.1 eV of the edge.", "The masses are averaged over magnetic domains.", "Spin–orbit coupling on its heavy atoms can change the masses markedly.", "The moments are held in their order, which a real crystal may have lost at 300 K. Another order, even of nearly the same energy, can halve or double a heavy mass.", "The magnetic cell is 4 times as large as the crystal's primitive cell. That folds the bands, so the next band can be the same one, brought from another wavevector.", "These masses can depend strongly on the U, and with the same U two codes differed by a quarter in one of our tests. Real carriers in such a crystal may hop as small polarons, which are left out.", "The remaining notes are on the crystal's structure and ground state.", "In our tests on five chlorides and bromides, the gap in r²SCAN with a U was up to 1.5 eV too narrow.", "r²SCAN+U+rVV10 can choose the wrong magnetic order, or give one to a crystal that really has none."], "caution": "Some of these results are doubtful; see the notes after them.", "values": {"electron_mass_mₑ": 2.9, "electron_masses_by_direction_mₑ": {"in the ab plane": 2.0, "along c": 26}, "electron_density_of_states_mass_mₑ": 8.8, "effective_density_of_conduction_states_at_300_K_per_cm3": 6.5e+20, "distance_to_the_next_conduction_band_of_its_spin_eV": 0.0, "hole_mass_mₑ": 5.3, "hole_masses_by_direction_mₑ": {"in the ab plane": 4.6, "along c": 7.4}, "hole_density_of_states_mass_mₑ": 4.6, "effective_density_of_valence_states_at_300_K_per_cm3": 2.4e+20, "distance_to_the_next_valence_band_of_its_spin_eV": 0.02}, "structure": {"cell": {"a": 4.085, "c": 6.762}, "sites": [["V", "1a", 0, 0, 0], ["I", "2d", "1/3", "2/3", 0.2397]], "relaxed_in": "r²SCAN+U+rVV10 (U = 1 eV on V)", "starting_structure": "a calculated one from the Materials Project"}, "ground_state": {"method": "r²SCAN+U+rVV10", "program": "dft", "energy_above_hull_meV_per_atom": 0, "magnetic_order": "antiferromagnetic", "kind_of_order_is_decided_in_this_method": false}, "notes_on_the_results": {"notes": ["The remaining notes are on the crystal's structure and ground state.", "In its magnetic order, a distortion strains the crystal by up to 0.5% and shifts atoms by up to 0.02 Å, which is averaged out in the structure that is given."], "on_the_method": {"known_error": "We have no test on magnets or on bands as narrow as its holes', whose masses depend strongly on the functional and the U, and whose real carriers often hop as small polarons."}}, "run_times": {"this_property": ["r²SCAN+U+rVV10 single point with band energies, 6 runs (12 atoms, 144 k-points, spin-polarised): from 14 s (bands at 1 k-point) to 63 s (bands at 320 k-points) on 16 vCPUs (AMD EPYC), summing to 4.4 min.", "BoltzTraP2, band interpolation and Boltzmann transport (12 atoms, 20 bands, 546 irreducible k-points): 8 s on 4 vCPUs (AMD EPYC).", "Together these used 71 vCPU-minutes."]}}